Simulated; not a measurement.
{"formula": "Sr2Mg17", "space_group": "R-3m", "property": "optical response and colour of a metal", "method": {"name": "r²SCAN", "program": "dft", "known_error": "In our tests on 21 metals, its reflectance near 633 nm missed the measured one by 4 percentage points in the median, but by 19 to 28 in copper, TiN and AuAl₂, and in an earlier test by 38 in VN."}, "notes": ["The spectrum is that of independent particles, without local fields or spin–orbit coupling. The free electrons' damping isn't calculated, but taken as 0.1 eV. The transitions between bands are smeared by 0.1 eV, and their lifetimes, which would smooth peaks and dips, are left out.", "A reflectance is a flat surface's at normal incidence, and the colour is that of its mirror reflection in daylight. They and ε are means over polarisations. The film is free-standing and has that mean ε, and the sunlight is AM1.5G. The sphere is far smaller than the wavelength, and a value for a range is a mean over photon energy.", "The lowest plasmon is taken as the first energy at which ε₁ rises through zero with an ε₂ under 2, or under 5 if that zero is sharp. The strongest peak of energy loss can lie far higher. Over 8 eV ε₁ often grazes zero, so the plasmon can be many eV wide, and another zero could have counted. Its energy hasn't been tested against measurement."], "structure": {"cell": {"a": 10.5, "c": 15.373}, "sites": [["Sr", "6c", 0, 0, 0.338], ["Mg", "6c", 0, 0, 0.0986], ["Mg", "9d", 0.5, 0, 0.5], ["Mg", "18f", 0.2959, 0, 0], ["Mg", "18h", 0.1656, 0.8344, 0.4864]], "relaxed_in": "r²SCAN", "starting_structure": "a calculated one from the Alexandria database"}, "values": {"unscreened_plasma_energy_of_free_electrons_eV": 3.99, "least_unscreened_plasma_energy_over_polarisations_eV": 3.9, "polarisation_of_plasmon_and_onset": "none, as they are those of the mean ε", "lowest_plasmon_eV": 10.25, "interband_onset_eV": null, "reflectance_percent": {"450 nm": 83, "550 nm": 83, "633 nm": 82, "650 nm": 81}, "permittivity_at_633_nm": {"ε1": -24, "ε2": 16}, "interband_ε2": {"0.5 eV": 112, "0.75 eV": 58, "1 eV": 52, "1.25 eV": 45, "1.5 eV": 33, "2 eV": 15, "3 eV": 3.7, "5 eV": 0.93}, "plasmonic_quality_−ε1/ε2_at_633_nm": 1.5, "colour_CIELAB": {"L*": 93, "a*": -1, "b*": 0, "C*": 1}, "sunlight_absorbed_by_an_opaque_piece_percent": 19, "daylight_through_a_10_nm_film_percent": 24, "width_of_hyperbolic_range_eV": 0.0, "absorption_of_a_small_sphere_in_water_um2_per_um3": {"400 to 700 nm": 9.8, "700 to 1350 nm": 2.5}, "mean_interband_ε2_from_800_to_2500_nm": 54}, "ground_state": {"method": "r²SCAN", "program": "dft", "energy_above_hull_meV_per_atom": 0, "magnetic_order": "none"}, "notes_on_the_results": {"notes": ["The free electrons' plasma energy is 3.99 eV (3.9 across c and 4.2 along c). With the transitions between bands, the lowest plasmon lies at 10.25 eV, where the mean ε₁ rises through zero and ε₂, with the free electrons' part, is 0.09.", "The mean ε₂ of the transitions between bands is already over 1 at 0.3 eV, the lowest energy that is looked at, so no onset is given. A clear window, in which it stays under 1 just above the plasmon, is looked for only where the plasmon lies under 5 eV.", "At 633 nm, depending on the polarisation, it reflects 81% across c and 83% along c, a contrast of 3 points by the unrounded values.", "Between 0.5 and 5 eV, a small sphere of it in water absorbs with its most prominent peak at 4.98 eV, where its cross-section for each volume is 548 μm² per μm³ and ε is −3.3 + 0.91i. The sphere's plasmon needs ε₁ near −3.5 and a small ε₂."]}, "run_times": {"this_property": ["r²SCAN single point with independent-particle optics (19 atoms, 112 k-points, 242 bands, k·p interpolation between the k-points): 4.8 min on 4 vCPUs (Intel Xeon)."]}}